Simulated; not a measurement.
{"step": "Al(CH3)3F* → Al(CH3)2F* + CH3*", "face": "Al₃Ta(110)", "about": "Part of a network of reactions for the thermal atomic layer deposition of Al3Ta on itself. The slab was cut from the crystal at rev-vdW-DF2's lattice (a = 3.846, c = 8.550 Å), and is 8.1 Å thick, with its lowest 57% of atoms held and Al outermost. In rev-vdW-DF2 it had the lowest surface energy of 23 endings of 9 low-index faces that aren't polar, each in its smallest cell, at chemical potentials midway between those of the film's equilibria with its two neighbouring solids. In rev-vdW-DF2's tests of this slab with Cl, CO and an adatom, a finer k-mesh than the energies' moved an energy of adsorption by up to 0.01 eV (0.7%), a wider cell (where the site was the same) by 0.01 eV (0.6%), and more held layers by 0.04 eV (2.3%), where the percentages are of those energies' mean size.", "method": "Plane-wave PAW DFT in our DFT code. rev-vdW-DF2 made the structures and vibrations, from starts that learned potentials proposed, and r²SCAN+rVV10, optB88-vdW and RPBE are single points on those structures. optB88-vdW is close kin to rev-vdW-DF2, so their agreement shows little, and RPBE has no dispersion, so it binds large fragments too weakly. A star marks what is adsorbed. Each fragment is alone in its cell on a clean face, where a film that grows is crowded and rough. Energies are electronic, with no zero-point energy unless they say so. The slab is Al66Ta18, with its lowest 48 atoms held, in a cell of 1.40 nm² by 27.5 Å, with a dipole correction. Its k-mesh is 2×2 shifted for structures and 3×3 for energies, which are extrapolated from a Gaussian smearing of 0.2 eV. Each energy had a search for lower electronic states. rev-vdW-DF2's also tested for a magnet, and the other methods have spin only where it found one. Wavenumbers are with the slab held still, so by the reduced mass the stretch of a bond to one of its atoms is too low, by up to about half where that atom is much the lighter. Reactants and products are each at their lowest found, and apart, from runs that aren't among those timed here. Atoms count as bonded within 1.22 times the sum of their covalent radii plus 0.1 Å, and hollows of different stacking aren't told apart.", "search": "The learned potential PET-MAD began 18 scans and 40 guesses with the bonds half made, and refined the lowest, which it also tried at 24 other places. Another learned potential climbed from 32 copies of the lowest tops. DFT tried 4 of the lowest paths, and a lower one may exist. Moves between sites and conformers are taken to be faster than the step. One calculator jumped between all these structures, which is the likely cause of any warning on its trajectory's energy.", "known_errors": ["Against 15 barriers of small molecules on Ru, Rh, Ir and NiAl, derived from measurements (three are those of functionals that match molecular beams, one of them RPBE), the mean absolute error was 0.41 eV (46% of the mean size) in rev-vdW-DF2, 0.50 (55%) in r²SCAN+rVV10, 0.35 (39%) in optB88-vdW and 0.16 (18%) in RPBE. On average rev-vdW-DF2 put the 7 from the gas 0.56 eV (77%) too low, the 5 splittings on the surface 0.29 eV (31%) too low and the 3 recombinations 0.28 eV (22%) too high. In rev-vdW-DF2, 29 differences between them of over 0.2 eV (0.87 on average) were 58% off, and 86% had the right sign. So rev-vdW-DF2 missed our pass mark (0.2 eV and 25%, with differences under 50% off and 85% right in sign). RPBE met it. Trends between faces are barely tested. No measured case had a halogen, a precursor or a large ligand, or was on Mo or a silicide.", "In all 26 whole reactions that were checked against tabulated enthalpies (of metal halides, carbonyls and RuO₄), all four methods put the way from the gaseous precursor to the film too far uphill, by a mean 1.6 to 1.9 eV a molecule (47% to 57% of the mean size). Their spread doesn't show this error, and how it's shared among the steps is unknown.", "A random 162 steps were searched again on PET-MAD alone, about three times as hard and from another seed. In rev-vdW-DF2 its top was over 0.1 eV lower (about 14% of a typical barrier) in 24, and that much higher in 11. Only 10 of the lower ones were converged saddles that lead to the products, and those were at most 0.5 eV lower.", "As a test of the program alone, VASP made r²SCAN+rVV10 single points on the same structures for 1099 steps of smaller fragments without spin. Its barriers differed from our DFT code's by a mean 0.004 eV (0.6% of their mean size), and by at most 0.03."], "outcome": "The top is a saddle that was converged on DFT's forces, with a negative curvature along its mode. DFT relaxations from its two sides gave the structures before and after it. Those could stop at 0.05 eV/Å, so either may be a shelf and no true minimum.", "top_above_the_reactants_eV": {"rev-vdW-DF2": 0.27, "r²SCAN+rVV10": 0.28, "optB88-vdW": 0.3, "RPBE": 0.28, "range": "0.03 eV, 11% of their mean size (0.03 eV without RPBE)"}, "reaction_energy_eV": {"rev-vdW-DF2": -0.5, "r²SCAN+rVV10": -0.62, "optB88-vdW": -0.38, "RPBE": -0.36, "range": "0.26 eV, 56% of their mean size (0.24 eV without RPBE)", "signs": "agree"}, "rates": {"about": "By transition-state theory, at kT/h over the highest in free energy of the top and the two sides, with no tunnelling, diffusion or count of equivalent paths. Where two fragments meet, a constant is per site, and is to be multiplied by both coverages. The adsorbate's atoms vibrate harmonically on a rigid slab, with imaginary modes and those under 50 cm⁻¹ raised to that, which understates the entropy of what is loosely bound.", "°C": [200, 300, 400], "forward": {"rev-vdW-DF2_zero_point_change_to_the_top_eV": 0.03, "rev-vdW-DF2_prefactor_over_the_top_at_300_°C_per_s": "1.0e+12", "log10_rate_constant_per_s": {"rev-vdW-DF2": [8.9, 9.4, 9.8], "r²SCAN+rVV10": [8.8, 9.3, 9.7], "optB88-vdW": [8.6, 9.2, 9.6], "RPBE": [8.7, 9.3, 9.7], "range": [0.3, 0.2, 0.2], "range_without_RPBE": [0.3, 0.2, 0.2]}}, "backward": {"rev-vdW-DF2_zero_point_change_to_the_top_eV": 0.0, "rev-vdW-DF2_prefactor_over_the_top_at_300_°C_per_s": "9.1e+12", "log10_rate_constant_per_s": {"rev-vdW-DF2": [4.7, 6.1, 7.2], "r²SCAN+rVV10": [3.4, 5.0, 6.2], "optB88-vdW": [5.7, 7.0, 7.9], "RPBE": [6.0, 7.3, 8.1], "range": [2.6, 2.3, 1.9], "range_without_RPBE": [2.3, 2.0, 1.7]}}}, "in_rev-vdW-DF2": {"apart": {"Al(CH3)3F*": "F to 1 Al", "Al(CH3)2F*": "Al to 2 Al and 1 Ta; C to 1 Al; F to 1 Al", "CH3*": "C to 1 Al"}, "along_the_path": {"before": {"eV_against_the_top_on_the_structures_mesh": -0.2, "parting_Al1–C6_Å": 2.31, "bonded": "C to 1 Al; F to 1 Al"}, "top": {"eV_against_the_top_on_the_structures_mesh": 0.0, "parting_Al1–C6_Å": 2.93, "bonded": "C to 1 Al; F to 1 Al"}, "after": {"eV_against_the_top_on_the_structures_mesh": -0.31, "parting_Al1–C6_Å": 3.3, "bonded": "Al to 2 Al and 1 Ta; C to 1 Al; F to 1 Al"}}, "at_the_top": {"bonds_to_the_slab_Å": {"C6–Al(s)": [2.03], "F14–Al(s)": [1.94]}, "own_bonds_Å": {"Al1–C2": 1.94, "Al1–C10": 1.95, "Al1–F14": 1.77}, "bader_charge_e": -0.89, "bader_charges_e": {"Al1": 2.31, "C2": -0.74, "C6": -0.69, "C10": -0.74, "F14": -0.98}, "work_function_eV": {"clean": 4.01, "with_it": 3.64}, "largest_move_of_a_slab_atom_Å": 0.28, "wavenumbers_cm-1": "53i 17 46 63 74 103 128 142 152 159 167 200 214 253 426 486 522 593 596 614 644 693 720 724 1140 1189 1193 1382 1395 1399 1400 1406 1421 2844 2930 2930 2931 2994 2997 2999 3017 3022", "structure_Å": "Al1 0.00 0.00 3.24; C2 1.77 0.29 3.98; H3 2.13 -0.63 4.47; H4 1.80 1.10 4.72; H5 2.50 0.53 3.18; C6 0.09 2.78 2.31; H7 1.07 2.67 2.79; H8 -0.26 3.80 2.57; H9 -0.65 2.13 2.82; C10 -1.83 0.06 3.90; H11 -1.97 0.81 4.69; H12 -2.12 -0.92 4.31; H13 -2.53 0.29 3.08; F14 0.14 -1.27 2.02; Al(s) 0.09 2.68 0.28; Al(s) 0.08 -1.55 0.10"}}, "run_times": ["a search for a fragment's poses with the learned potential PET-MAD (98 atoms): 1,341 s on 16 vCPUs (Intel Xeon).", "a search for a step's saddles with the learned potential PET-MAD (98 atoms): 1,194 s on 16 vCPUs (AMD EPYC).", "rev-vdW-DF2 search for a saddle and its ends in our DFT code, with the learned potential PET-MAD choosing the steps, 2 runs (98 atoms): 1,008 to 2,708 s each on 16 vCPUs (AMD EPYC).", "rev-vdW-DF2 relaxation of a slab in our DFT code (84 atoms): 35 s on 16 vCPUs (AMD EPYC).", "rev-vdW-DF2 single point on a slab in our DFT code, with a search for lower electronic states, 3 runs (84 to 98 atoms): 17 to 486 s each on 16 vCPUs (AMD EPYC).", "r²SCAN+rVV10 single point on a slab in our DFT code, with a search for lower electronic states, 2 runs (84 to 98 atoms): 101 to 167 s each on 16 vCPUs (AMD EPYC).", "optB88-vdW single point on a slab in our DFT code, with a search for lower electronic states, 2 runs (84 to 98 atoms): 38 to 205 s each on 16 vCPUs (AMD EPYC, Intel Xeon).", "RPBE single point on a slab in our DFT code, with a search for lower electronic states, 2 runs (84 to 98 atoms): 43 to 49 s each on 16 vCPUs (AMD EPYC).", "searches for saddles and their ends with a learned potential, and not DFT (98 atoms): 19 s on one shared H100.", "rev-vdW-DF2 force constants of an adsorbate by finite differences in our DFT code, 3 runs (98 atoms): 357 to 1,164 s each on 16 vCPUs (AMD EPYC)."]}